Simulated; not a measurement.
{"formula": "La2ZnIrO6", "space_group": "P2_1/c", "property": "infrared spectrum", "method": {"name": "PBEsol+U (U = 2.5 eV on Ir), from the harmonic vibrations at Γ and the Born charges", "program": "dft", "known_error": "In our tests of r²SCAN on 200 measured infrared and Raman lines of 41 crystals, half of the frequencies were within 1.6% and nine in ten within 7%, soft ones worst, but no intensity was compared with a measurement; none of those tests was on a magnet or was in PBEsol+U."}, "notes": ["By symmetry, the optical modes are 12Ag + 12Bg, seen in Raman spectra alone; and 17Au + 16Bu, seen in infrared spectra alone.", "Only a few kinds of bond are examined in naming a mode's motion, so it may also stretch others.", "The lines are at their harmonic, transverse frequencies. Stability away from Γ wasn't calculated. Intensities are areas, averaged over directions and for a mole of the formula as it's written. A relative one has the largest as 100, and is null where symmetry forbids the line. Brackets give the direction of the field that is absorbed. Only the main shares of the kinetic energy are given.", "The values leave out spin–orbit coupling.", "The remaining notes are on the crystal's structure and ground state.", "The magnetic orders were compared without spin–orbit coupling, which is strong on Ir, and can change which is lowest.", "r²SCAN can choose the wrong magnetic order, or give one to a crystal that really has none."], "caution": "Some of these results are doubtful; see the notes after them.", "structure": {"cell": {"a": 5.59, "b": 5.723, "c": 9.631, "beta": 125.12}, "sites": [["La", "4e", 0.2348, 0.0523, 0.7487], ["Zn", "2a", 0, 0, 0], ["Ir", "2d", 0.5, 0, 0.5], ["O", "4e", 0.1552, 0.2052, 0.4516], ["O", "4e", 0.2588, 0.7132, 0.4543], ["O", "4e", 0.3427, 0.0193, 0.2542]], "relaxed_in": "r²SCAN", "starting_structure": "a calculated one from the Materials Project"}, "values": {"infrared_active_lines": 33, "strongest_line_cm-1": 559, "its_intensity_km_per_mol": 1073, "total_intensity_km_per_mol": 8685, "highest_polar_longitudinal_frequency_cm-1": 633, "lines": [{"frequency_cm-1": 71, "symmetry": "Au (∥ b)", "relative_intensity": 0, "raman_active": false, "kinetic_energy": "La 71%, Ir 17%"}, {"frequency_cm-1": 88, "symmetry": "Ag", "relative_intensity": null, "raman_active": true, "kinetic_energy": "La 93%"}, {"frequency_cm-1": 91, "symmetry": "Bg", "relative_intensity": null, "raman_active": true, "kinetic_energy": "La 95%"}, {"frequency_cm-1": 105, "symmetry": "Au (∥ b)", "relative_intensity": 2, "raman_active": false, "kinetic_energy": "La 65%, Zn 23%"}, {"frequency_cm-1": 110, "symmetry": "Bu (⊥ b)", "relative_intensity": 5, "raman_active": false, "kinetic_energy": "La 54%, Ir 22%, Zn 18%"}, {"frequency_cm-1": 117, "symmetry": "Bu (⊥ b)", "relative_intensity": 1, "raman_active": false, "kinetic_energy": "Ir 56%, Zn 28%"}, {"frequency_cm-1": 118, "symmetry": "Au (∥ b)", "relative_intensity": 1, "raman_active": false, "kinetic_energy": "Ir 42%, Zn 27%, La 22%"}, {"frequency_cm-1": 132, "symmetry": "Ag", "relative_intensity": null, "raman_active": true, "kinetic_energy": "La 95%"}, {"frequency_cm-1": 133, "symmetry": "Bu (⊥ b)", "relative_intensity": 28, "raman_active": false, "kinetic_energy": "La 55%, Ir 29%"}, {"frequency_cm-1": 136, "symmetry": "Au (∥ b)", "relative_intensity": 0, "raman_active": false, "kinetic_energy": "Ir 62%, Zn 27%"}, {"frequency_cm-1": 136, "symmetry": "Ag", "relative_intensity": null, "raman_active": true, "kinetic_energy": "La 87%"}, {"frequency_cm-1": 138, "symmetry": "Bu (⊥ b)", "relative_intensity": 25, "raman_active": false, "kinetic_energy": "La 48%, Ir 27%, Zn 16%"}, {"frequency_cm-1": 145, "symmetry": "Au (∥ b)", "relative_intensity": 18, "raman_active": false, "kinetic_energy": "La 45%, Ir 36%"}, {"frequency_cm-1": 149, "symmetry": "Bg", "relative_intensity": null, "raman_active": true, "kinetic_energy": "La 80%, O 20%"}, {"frequency_cm-1": 154, "symmetry": "Bg", "relative_intensity": null, "raman_active": true, "kinetic_energy": "La 93%"}, {"frequency_cm-1": 180, "symmetry": "Au (∥ b)", "relative_intensity": 34, "raman_active": false, "kinetic_energy": "Zn 56%, Ir 24%"}, {"frequency_cm-1": 180, "symmetry": "Bu (⊥ b)", "relative_intensity": 22, "raman_active": false, "kinetic_energy": "Zn 70%"}, {"frequency_cm-1": 194, "symmetry": "Bg", "relative_intensity": null, "raman_active": true, "kinetic_energy": "O 87%"}, {"frequency_cm-1": 194, "symmetry": "Bu (⊥ b)", "relative_intensity": 18, "raman_active": false, "kinetic_energy": "Zn 75%"}, {"frequency_cm-1": 198, "symmetry": "Au (∥ b)", "relative_intensity": 4, "raman_active": false, "kinetic_energy": "Zn 72%, Ir 16%"}, {"frequency_cm-1": 201, "symmetry": "Ag", "relative_intensity": null, "raman_active": true, "kinetic_energy": "O 84%, La 16%"}, {"frequency_cm-1": 211, "symmetry": "Au (∥ b)", "relative_intensity": 0, "raman_active": false, "kinetic_energy": "Zn 59%, La 26%"}, {"frequency_cm-1": 214, "symmetry": "Bg", "relative_intensity": null, "raman_active": true, "kinetic_energy": "O 99%"}, {"frequency_cm-1": 221, "symmetry": "Bu (⊥ b)", "relative_intensity": 19, "raman_active": false, "kinetic_energy": "Zn 57%, La 26%"}, {"frequency_cm-1": 230, "symmetry": "Ag", "relative_intensity": null, "raman_active": true, "kinetic_energy": "O 97%"}, {"frequency_cm-1": 252, "symmetry": "Au (∥ b)", "relative_intensity": 0, "raman_active": false, "kinetic_energy": "O 96%"}, {"frequency_cm-1": 259, "symmetry": "Ag", "relative_intensity": null, "raman_active": true, "kinetic_energy": "O 98%"}, {"frequency_cm-1": 269, "symmetry": "Bu (⊥ b)", "relative_intensity": 22, "raman_active": false, "kinetic_energy": "O 91%"}, {"frequency_cm-1": 279, "symmetry": "Au (∥ b)", "relative_intensity": 13, "raman_active": false, "kinetic_energy": "O 92%"}, {"frequency_cm-1": 284, "symmetry": "Bu (⊥ b)", "relative_intensity": 35, "raman_active": false, "kinetic_energy": "O 83%, Ir 15%"}, {"frequency_cm-1": 292, "symmetry": "Bg", "relative_intensity": null, "raman_active": true, "kinetic_energy": "O 92%"}, {"frequency_cm-1": 313, "symmetry": "Bu (⊥ b)", "relative_intensity": 9, "raman_active": false, "kinetic_energy": "O 88%"}, {"frequency_cm-1": 317, "symmetry": "Ag", "relative_intensity": null, "raman_active": true, "kinetic_energy": "O 97%"}, {"frequency_cm-1": 318, "symmetry": "Au (∥ b)", "relative_intensity": 84, "raman_active": false, "kinetic_energy": "O 85%"}, {"frequency_cm-1": 352, "symmetry": "Au (∥ b)", "relative_intensity": 0, "raman_active": false, "kinetic_energy": "O 92%"}, {"frequency_cm-1": 358, "symmetry": "Bg", "relative_intensity": null, "raman_active": true, "kinetic_energy": "O 94%"}, {"frequency_cm-1": 361, "symmetry": "Ag", "relative_intensity": null, "raman_active": true, "kinetic_energy": "O 99%"}, {"frequency_cm-1": 362, "symmetry": "Bg", "relative_intensity": null, "raman_active": true, "kinetic_energy": "O 97%"}, {"frequency_cm-1": 368, "symmetry": "Bu (⊥ b)", "relative_intensity": 73, "raman_active": false, "kinetic_energy": "O 90%"}, {"frequency_cm-1": 372, "symmetry": "Ag", "relative_intensity": null, "raman_active": true, "kinetic_energy": "O 99%"}, {"frequency_cm-1": 383, "symmetry": "Au (∥ b)", "relative_intensity": 1, "raman_active": false, "kinetic_energy": "O 95%"}, {"frequency_cm-1": 390, "symmetry": "Bu (⊥ b)", "relative_intensity": 97, "raman_active": false, "kinetic_energy": "O 89%"}, {"frequency_cm-1": 422, "symmetry": "Bg", "relative_intensity": null, "raman_active": true, "kinetic_energy": "O 100%"}, {"frequency_cm-1": 430, "symmetry": "Au (∥ b)", "relative_intensity": 3, "raman_active": false, "kinetic_energy": "O 97%"}, {"frequency_cm-1": 430, "symmetry": "Bu (⊥ b)", "relative_intensity": 10, "raman_active": false, "kinetic_energy": "O 98%"}, {"frequency_cm-1": 518, "symmetry": "Bu (⊥ b)", "relative_intensity": 9, "raman_active": false, "kinetic_energy": "O 89%", "motion": "stretches Ir–O and Zn–O"}, {"frequency_cm-1": 522, "symmetry": "Au (∥ b)", "relative_intensity": 71, "raman_active": false, "kinetic_energy": "O 90%", "motion": "stretches Ir–O and Zn–O"}, {"frequency_cm-1": 530, "symmetry": "Ag", "relative_intensity": null, "raman_active": true, "kinetic_energy": "O 100%", "motion": "stretches Ir–O and Zn–O"}, {"frequency_cm-1": 534, "symmetry": "Bu (⊥ b)", "relative_intensity": 60, "raman_active": false, "kinetic_energy": "O 93%", "motion": "stretches Ir–O"}, {"frequency_cm-1": 536, "symmetry": "Au (∥ b)", "relative_intensity": 39, "raman_active": false, "kinetic_energy": "O 91%", "motion": "stretches Ir–O"}, {"frequency_cm-1": 545, "symmetry": "Bg", "relative_intensity": null, "raman_active": true, "kinetic_energy": "O 100%", "motion": "stretches Ir–O"}, {"frequency_cm-1": 554, "symmetry": "Ag", "relative_intensity": null, "raman_active": true, "kinetic_energy": "O 100%", "motion": "stretches Ir–O and Zn–O"}, {"frequency_cm-1": 559, "symmetry": "Bu (⊥ b)", "relative_intensity": 100, "raman_active": false, "kinetic_energy": "O 92%", "motion": "stretches Ir–O and Zn–O"}, {"frequency_cm-1": 577, "symmetry": "Au (∥ b)", "relative_intensity": 4, "raman_active": false, "kinetic_energy": "O 91%", "motion": "stretches Ir–O"}, {"frequency_cm-1": 613, "symmetry": "Bg", "relative_intensity": null, "raman_active": true, "kinetic_energy": "O 100%", "motion": "stretches Ir–O and Zn–O"}, {"frequency_cm-1": 634, "symmetry": "Bg", "relative_intensity": null, "raman_active": true, "kinetic_energy": "O 100%", "motion": "stretches Ir–O and Zn–O"}, {"frequency_cm-1": 661, "symmetry": "Ag", "relative_intensity": null, "raman_active": true, "kinetic_energy": "O 100%", "motion": "stretches Ir–O and Zn–O"}]}, "ground_state": {"method": "r²SCAN", "program": "dft", "energy_above_hull_meV_per_atom": 12, "magnetic_order": "ferromagnetic", "kind_of_order_is_decided_in_this_method": false}, "notes_on_the_results": {"notes": ["In r²SCAN the gap is under 0.3 eV, so the crystal was relaxed again in PBEsol+U, with a U of 2.5 eV on Ir. These results are for that crystal, and the structure that is given is the one from which it began. The new cell is 1.4% smaller, and its gap on the k-mesh is 0.40 eV.", "The second strongest line, at 390 cm⁻¹, is 97% as strong as the strongest, so a small error could make them change places.", "The Born charges, as means over directions and each element's atoms, are 4.37 for La, 2.88 for Zn, 3.28 for Ir and −2.49 for O. A line's dipole needn't follow from the mean Born charges, since their principal values run from 1.55 to 4.27 for Ir and from −3.80 to −1.76 for O.", "The remaining notes are on the crystal's structure and ground state.", "The magnetic order is undecided, since the lowest states are too close to rank with confidence.", "The gap depends on the order: in r²SCAN and on the same k-points, another state, with opposed spins and no net moment, has a gap that is 0.16 eV wider.", "Without a U, the gap in r²SCAN of a compound with moments on an open d shell can be several times too narrow."]}, "run_times": {"this_property": ["PBEsol+U single point, 7 runs (20 atoms, spin-polarised): from 12 s to 21 s (both of those: 24 k-points, light settings) on 4 vCPUs (AMD EPYC), summing to 1.9 min.", "PBEsol+U single point, 2 runs (20 atoms, spin-polarised): 21 s (192 k-points) and 24 s (150 k-points) on 16 vCPUs (AMD EPYC).", "PBEsol+U search for the lowest filling of the orbitals, 2 runs (20 atoms, 12 k-points, spin-polarised, light settings): 13 s to 3.7 min each on 4 vCPUs (AMD EPYC).", "PBEsol+U relaxation (20 atoms, 72 k-points, spin-polarised, 7 steps): 36 s on 16 vCPUs (AMD EPYC).", "PBEsol+U single point with band energies, 3 runs (20 atoms, 150 k-points, spin-polarised): from 25 s (bands at 34 k-points) to 34 s (bands at 167 k-points) on 16 vCPUs (AMD EPYC), summing to 87 s.", "PBEsol+U DFPT Γ-point phonons, permittivity and Born charges with their ground state (20 atoms, 150 k-points, 600-point k-mesh for the field's response in a reduced basis, spin-polarised): 40 min on 32 vCPUs (AMD EPYC).", "Together these used 22 vCPU-hours."]}}